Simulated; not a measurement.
{"formula": "Ba2Pt3AuSn4", "space_group": "P-4m2", "property": "Mössbauer parameters", "of": {"nucleus": "119Sn"}, "method": {"name": "r²SCAN", "program": "dft", "known_error": "In our tests its isomer shifts missed 27 measured ones by 0.12 mm/s on average, and its splittings were typically a quarter off, and too large for tin(II)."}, "notes": ["The parameters are for atoms at rest. Velocities are for the γ ray of 23.87 keV. The splitting has the sign of eQVzz, for the excited level's tabulated quadrupole moment Q of −132 mb (Stone, IAEA, INDC(NDS)-0833, 2021). A site's number counts its element's sites in the structure's order.", "The isomer shift is against CaSnO₃ or SnO₂, from the density at the nucleus by a straight line that is fitted to the measured shifts of 27 sites. How well it ranks similar crystals hasn't been tested.", "Spin–orbit coupling is left out, which can move the gradients at and beside Pt, Au and Sn. In our tests it moved some heavy elements' by next to nothing, and Bi's in Bi₂Se₃ by over half."], "values": {"sites": {"Sn1": {"isomer_shift_mm_per_s": 1.82, "quadrupole_splitting_mm_per_s": 0.73, "Vzz_1e21_V_per_m2": -8.79, "asymmetry": 0, "Vzz_axis": "along c"}, "Sn2": {"isomer_shift_mm_per_s": 1.83, "quadrupole_splitting_mm_per_s": 0.76, "Vzz_1e21_V_per_m2": -9.22, "asymmetry": 0, "Vzz_axis": "along c"}, "Sn3": {"isomer_shift_mm_per_s": 1.89, "quadrupole_splitting_mm_per_s": -0.18, "Vzz_1e21_V_per_m2": 2.01, "asymmetry": 0.76, "Vzz_axis": "at right angles to c"}}, "mean_isomer_shift_mm_per_s": 1.85}, "structure": {"cell": {"a": 4.822, "c": 10.621}, "sites": [["Ba", "2g", 0, 0.5, 0.2467], ["Pt", "1a", 0, 0, 0], ["Pt", "2g", 0, 0.5, 0.6205], ["Au", "1b", 0.5, 0.5, 0], ["Sn", "1c", 0.5, 0.5, 0.5], ["Sn", "1d", 0, 0, 0.5], ["Sn", "2g", 0, 0.5, 0.8748]], "relaxed_in": "r²SCAN", "starting_structure": "a calculated one from the Alexandria database"}, "ground_state": {"method": "r²SCAN", "program": "dft", "energy_above_hull_meV_per_atom": 15, "magnetic_order": "none"}, "notes_on_the_results": {"notes": ["By Löwdin's projections, Sn1's valence shell holds 1.40 s and 2.65 p electrons, of which the p orbital along the axis of Vzz holds 0.98 electrons, and the two across it 0.84 each on average; Sn2's valence shell holds 1.41 s and 2.65 p electrons, of which the p orbital along the axis of Vzz holds 0.98 electrons, and the two across it 0.84 each on average; Sn3's valence shell holds 1.46 s and 2.79 p electrons, of which the p orbital along the axis of Vzz holds 0.95 electrons, and the two across it 0.92 each on average. These counts move charge from anions to cations, so they compare only between sites with like neighbours, and to about 0.03 electron. In our tests an imbalance of under 0.2 electron followed the gradient poorly. In a few test crystals an s electron was worth about +3.6 mm/s of shift, and a p electron −0.4."]}, "run_times": {"this_property": ["r²SCAN single point with electric field gradients, 2 runs (10 atoms): 18 s (768 k-points) and 34 s (1,620 k-points) on 16 vCPUs (AMD EPYC).", "r²SCAN single point (10 atoms, 384 k-points): 55 s on 4 vCPUs (AMD EPYC).", "Together these used 18 vCPU-minutes."]}}